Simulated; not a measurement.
{"reaction": "Ge(hmds)2 + H2O → Ge(hmds)(OH) + SiMe3(NHSiMe3)", "what": "Exchange of hmds in bis(bis(trimethylsilyl)amido)germanium with H2O, in the gas", "ligands": {"hmds": "bis(trimethylsilyl)amido", "OH": "hydroxo"}, "about": "Each species is calculated as one uncharged molecule in vacuum, in its lowest form found, whatever its form in a real solid, liquid or vapour. Molecules are chosen to fill series, and some have never been made.", "series": ["Exchange of X in GeX2 with H2O, in the gas", "Exchange of hmds in Ge(hmds)2 with a co-reactant, in the gas"], "method": {"program": "The DFT code, in Gaussian basis sets, with all electrons and scalar relativity (X2C).", "structures": "Shapes, conformers and spins were searched with the learned potential OrbMol-v2. The lowest few of each spin were then relaxed in PBE0-D3(BJ), which also gave the harmonic vibrations. That used x2c-TZVPPall on C and H, and the energies' basis on other atoms.", "energies": "Single points on those structures, each with a search for lower electronic states, in x2c-TZVPPall (quadruple zeta from K on) with added diffuse functions, and with no counterpoise correction. Open shells are unrestricted, and so is a singlet where that lowers it. Each species has the spin that is lowest in ωB97M-V, which is the main method. ωB97M(2) is a double hybrid.", "thermal_terms": "An ideal gas at 1 bar, of rigid rotors with PBE0-D3(BJ)'s unscaled harmonic vibrations. The entropy of modes under about 100 cm⁻¹ is damped by Grimme's formula. Only one conformer counts, so entropies and free energies of floppy molecules are rough. All the methods share these terms, and the spin–orbit shift.", "charges_and_bond_orders": "Intrinsic charges and spin populations come from the DFT code's own form of intrinsic atomic orbitals, and bond orders are Wiberg–Mayer indices in similar orbitals.", "spin_orbit_coupling": "Only degenerate radicals' first-order lowering is counted, from their PBE0 orbitals, or for a free atom from the DFT code's built-in PBE atom."}, "check_against_measurements": "This reaction counts as unchecked, as the check had too few cases like it. On 30 measured exchange enthalpies (nearly all the mean, per ligand, of replacing all of a centre's halides, methyls or hydrides with HF or water), ωB97M-V is off by a mean of 5 kJ/mol (11%), and passes the marks that were set beforehand.", "check_of_the_search": "Of 139 random reactions that were searched again, with 2.5 times the effort and other random starts, 0 of 263 species and 2 of 32 saddles came out over 4 kJ/mol lower. The largest fall in a barrier was 41 kJ/mol (13%). The reaction enthalpies moved by a mean of 0.1 kJ/mol (0.04%). That leaves out 1 whose repeat hadn't ended.", "products_less_reactants": {"enthalpy_at_298_K_kJ_per_mol": {"ωB97M-V": -44.3, "PBE0-D3(BJ)": -38.1, "r²SCAN-D4": -51.3, "ωB97M(2)": -46.6}, "agreement": "The 4 values agree on its sign. They span 13 kJ/mol, or 30% of ωB97M-V's.", "its_parts_kJ_per_mol": {"ωB97M-V electronic energy": -43.5, "spin–orbit shift": 0.0, "PBE0-D3(BJ) zero-point energy": 2.4, "heating to 298 K": -3.2}, "PBE0-D3(BJ)_entropy_at_298_K_J_per_mol_K": 76, "ωB97M-V_Gibbs_energy_at_1_bar_kJ_per_mol": {"298 K": -67, "500 K": -83, "700 K": -100}, "D3(BJ)_dispersion's_part_of_PBE0's_value_kJ_per_mol": 40.7}, "barrier": {"path": "One step, in the reactant's spin, in which one molecule of the co-reactant binds to the centre, and passes a hydrogen to the leaving ligand's donor atom. No other mechanism was searched, and one may be faster. Any complex of the two reactants isn't calculated here. Where a Lewis acid meets a base such as NH3 or H2O, the barrier from their complex can be higher by 100 kJ/mol or more.", "search": "It's the lowest found in 48 tries with the learned potential OrbMol-v2, refined in PBE0-D3(BJ). Only the potential's own saddle, which lies close by, was followed downhill to both sides.", "check_against_measurements": "This kind of step is unchecked, as the check had no such case. A check on 9 measured activation energies (of β-hydride elimination from alkyls of B, Al and Ga, and of the decay of SiH4, Si2H6 and GeH4) missed its marks, as only 5 gave a saddle in PBE0. With ωB97M-V added for such saddles, 9 of the same cases give one, and ωB97M-V is off by a mean of 10 kJ/mol (6.3%), and most on Si2H6, whose saddle lies under its products. Its changes between like molecules are 83% off, and too few are clear for a verdict.", "from_the_separate_reactants_to_the_saddle_without_tunnelling": {"enthalpy_at_298_K_kJ_per_mol": {"ωB97M-V": 12.7, "PBE0-D3(BJ)": 6.1, "r²SCAN-D4": -2.9, "ωB97M(2)": 15.9}, "agreement": "The 4 values leave its sign open, as at least one is within 4 kJ/mol of zero. They span 19 kJ/mol, or 148% of ωB97M-V's.", "its_parts_kJ_per_mol": {"ωB97M-V electronic energy": 18.7, "spin–orbit shift": 0.0, "PBE0-D3(BJ) zero-point energy": 0.6, "heating to 298 K": -6.6}, "PBE0-D3(BJ)_entropy_at_298_K_J_per_mol_K": -166, "ωB97M-V_Gibbs_energy_at_1_bar_kJ_per_mol": {"298 K": 62, "500 K": 96, "700 K": 129}, "D3(BJ)_dispersion's_part_of_PBE0's_value_kJ_per_mol": -9.9}, "saddle_in_PBE0-D3(BJ)": {"imaginary_wavenumber_cm⁻¹": 901, "breaking": [{"bond": "O–H", "length_Å": 1.146, "order": 0.47}, {"bond": "Ge–N", "length_Å": 2.164, "order": 0.58}], "forming": [{"bond": "N–H", "length_Å": 1.377, "order": 0.36}, {"bond": "Ge–O", "length_Å": 2.067, "order": 0.49}], "moving_hydrogen's_intrinsic_charge_e": 0.35, "centre's_intrinsic_charge_e": 0.67, "atoms_Å": "Ge 0.000 0.000 0.000; C -2.265 -0.956 3.003; Si -2.436 -2.056 1.497; C -4.062 -1.735 0.622; C -2.496 -3.795 2.207; N -1.075 -1.831 0.416; Si -0.837 -2.843 -1.007; C -1.594 -4.551 -0.863; C 1.002 -3.074 -1.276; C -1.589 -2.049 -2.529; H -2.107 0.090 2.753; H -1.430 -1.295 3.622; H -3.169 -1.043 3.612; H -4.900 -1.911 1.301; H -4.182 -2.410 -0.230; H -4.142 -0.714 0.248; H -3.153 -3.787 3.081; H -2.877 -4.543 1.513; H -1.508 -4.117 2.544; H -1.192 -5.119 -0.024; H -1.354 -5.096 -1.781; H -2.682 -4.527 -0.773; H 1.515 -2.130 -1.472; H 1.171 -3.730 -2.133; H 1.472 -3.531 -0.402; H -1.139 -1.079 -2.748; H -1.432 -2.693 -3.398; H -2.665 -1.903 -2.414; C 0.995 1.059 3.581; Si 0.108 2.191 2.365; C -1.044 3.214 3.437; C 1.428 3.299 1.628; N -0.769 1.349 1.115; Si -2.110 2.165 0.339; C -3.665 2.137 1.385; C -1.717 3.946 -0.104; C -2.505 1.312 -1.287; H 1.298 1.674 4.433; H 0.351 0.272 3.983; H 1.913 0.622 3.182; H -1.612 3.965 2.888; H -0.444 3.739 4.185; H -1.752 2.574 3.968; H 0.995 4.068 0.987; H 2.123 2.714 1.020; H 2.007 3.796 2.410; H -3.968 1.119 1.630; H -3.544 2.683 2.320; H -4.482 2.605 0.829; H -1.496 4.575 0.759; H -0.859 3.992 -0.780; H -2.572 4.388 -0.622; H -1.718 1.451 -2.032; H -3.417 1.759 -1.691; H -2.689 0.241 -1.187; O 0.993 -1.109 1.433; H 0.070 -1.736 1.177; H 0.909 -0.754 2.323"}}, "rates": {"method": "Transition-state theory for this one path, with no tunnelling or recrossing, for a free precursor molecule in 100 Pa of the co-reactant. It's capped where the step or its reverse would outrun the collisions of hard spheres 5 Å across. Where the two bind by over about 90 kJ/mol, most of the precursor can be held as their complex, and reacts more slowly than this. It's the forward rate alone, in the high-pressure limit, so a small molecule at a reactor's pressure can be far slower, and a surface far faster. The rates aren't checked against measurements, and an error of 10 kJ/mol changes one 8-fold at 300 °C. The methods share their entropies, whose error can be tenfold too, and isn't in the spread.", "200 °C": {"log10_of_the_rate_per_s": {"ωB97M-V": -0.1, "PBE0-D3(BJ)": 0.6, "r²SCAN-D4": 1.6, "ωB97M(2)": -0.5}, "spread_across_methods_in_powers_of_ten": 2.1, "in_ωB97M-V": {"set_by": "the saddle", "ΔH_kJ_per_mol": 12, "log10_of_the_prefactor_of_exp(−ΔH/RT)_per_s": 1.3}}, "300 °C": {"log10_of_the_rate_per_s": {"ωB97M-V": 0.2, "PBE0-D3(BJ)": 0.8, "r²SCAN-D4": 1.6, "ωB97M(2)": -0.1}, "spread_across_methods_in_powers_of_ten": 1.7, "in_ωB97M-V": {"set_by": "the saddle", "ΔH_kJ_per_mol": 13, "log10_of_the_prefactor_of_exp(−ΔH/RT)_per_s": 1.4}}, "400 °C": {"log10_of_the_rate_per_s": {"ωB97M-V": 0.5, "PBE0-D3(BJ)": 1.0, "r²SCAN-D4": 1.7, "ωB97M(2)": 0.2}, "spread_across_methods_in_powers_of_ten": 1.5, "in_ωB97M-V": {"set_by": "the saddle", "ΔH_kJ_per_mol": 13, "log10_of_the_prefactor_of_exp(−ΔH/RT)_per_s": 1.5}}}, "species": [{"species": "Ge(hmds)2", "name": "bis(bis(trimethylsilyl)amido)germanium", "formula": "C12H36GeN2Si4", "spin": "singlet", "spins_tried": ["singlet", "triplet"], "starts_relaxed": {"by the learned potential": 54, "by DFT, until clearly higher": 3}, "in_PBE0-D3(BJ)": {"bonds_to_the_centre": [{"ligand": "hmds", "count": 2, "distances_Å": {"Ge–N": 1.878}, "bond_order": 0.97, "relaxed_force_constant_N_per_m": 245, "ligand's_intrinsic_charge_e": -0.32}], "angles_degrees": {"N–Ge–N": [106]}, "centre's_charge_e": {"intrinsic": 0.65, "Bader": 1.13}, "dipole_moment_D": 0.25, "highest_filled_level_eV": -6.14, "orbital_gap_eV": 4.64, "zero_point_energy_kJ_per_mol": 1204.0, "entropy_at_298_K_J_per_mol_K": 834, "strongest_harmonic_infrared_bands_[cm⁻¹,km/mol]": [[865, 831], [876, 274], [921, 402], [947, 569], [1271, 309]], "atoms_Å": "Ge 0.000 0.000 0.000; C -2.403 -0.735 2.445; Si -2.613 -1.674 0.838; C -4.320 -1.357 0.129; C -2.543 -3.490 1.311; N -1.334 -1.289 -0.290; Si -0.918 -2.394 -1.588; C -2.459 -3.071 -2.410; C 0.159 -3.805 -0.991; C 0.042 -1.469 -2.910; H -2.436 0.346 2.321; H -1.452 -0.993 2.918; H -3.200 -1.030 3.132; H -5.077 -1.524 0.901; H -4.533 -2.040 -0.695; H -4.443 -0.340 -0.243; H -3.335 -3.700 2.034; H -2.686 -4.165 0.465; H -1.589 -3.736 1.782; H -3.069 -3.683 -1.745; H -2.165 -3.696 -3.257; H -3.084 -2.262 -2.795; H 1.064 -3.415 -0.519; H 0.466 -4.438 -1.829; H -0.353 -4.435 -0.263; H 1.001 -1.091 -2.549; H 0.253 -2.147 -3.742; H -0.530 -0.627 -3.306; C 0.946 1.353 2.810; Si -0.006 2.508 1.676; C -1.158 3.508 2.764; C 1.236 3.640 0.850; N -0.912 1.560 0.509; Si -2.258 2.261 -0.360; C -3.822 2.337 0.671; C -1.856 4.021 -0.880; C -2.588 1.337 -1.955; H 1.465 1.944 3.570; H 0.280 0.660 3.328; H 1.702 0.770 2.280; H -1.724 4.261 2.214; H -0.567 4.028 3.523; H -1.868 2.860 3.281; H 0.756 4.388 0.220; H 1.916 3.059 0.222; H 1.838 4.163 1.598; H -4.107 1.368 1.081; H -3.705 3.029 1.506; H -4.652 2.696 0.057; H -1.671 4.690 -0.039; H -0.980 4.047 -1.531; H -2.702 4.427 -1.442; H -1.713 1.376 -2.609; H -3.411 1.827 -2.482; H -2.849 0.291 -1.803"}}, {"species": "H2O", "name": "water", "formula": "H2O", "smiles": "O", "spin": "singlet"}, {"species": "Ge(hmds)(OH)", "name": "(bis(trimethylsilyl)amido)(hydroxo)germanium", "formula": "C6H19GeNOSi2", "spin": "singlet", "spins_tried": ["singlet", "triplet"], "starts_relaxed": {"by the learned potential": 38, "by DFT, until clearly higher": 3}, "in_PBE0-D3(BJ)": {"bonds_to_the_centre": [{"ligand": "hmds", "count": 1, "distances_Å": {"Ge–N": 1.845}, "bond_order": 1.08, "relaxed_force_constant_N_per_m": 305, "ligand's_intrinsic_charge_e": -0.28}, {"ligand": "OH", "count": 1, "distances_Å": {"Ge–O": 1.809}, "bond_order": 0.9, "relaxed_force_constant_N_per_m": 314, "ligand's_intrinsic_charge_e": -0.43}], "angles_degrees": {"N–Ge–O": [98]}, "centre's_charge_e": {"intrinsic": 0.7, "Bader": 1.17}, "dipole_moment_D": 0.91, "highest_filled_level_eV": -6.89, "orbital_gap_eV": 5.45, "zero_point_energy_kJ_per_mol": 638.2, "entropy_at_298_K_J_per_mol_K": 579, "strongest_harmonic_infrared_bands_[cm⁻¹,km/mol]": [[630, 129], [862, 171], [902, 492], [936, 553], [1267, 113]], "atoms_Å": "Ge 0.000 0.000 0.000; C 0.419 -4.260 0.149; Si 0.931 -2.696 1.043; C -0.472 -2.245 2.207; C 2.429 -3.015 2.120; N 1.196 -1.401 -0.113; Si 2.407 -1.522 -1.397; C 3.654 -2.882 -1.043; C 1.564 -1.921 -3.015; C 3.414 0.049 -1.509; H -0.524 -4.098 -0.380; H 0.268 -5.077 0.859; H 1.156 -4.589 -0.585; H -1.424 -2.088 1.697; H -0.260 -1.354 2.801; H -0.606 -3.080 2.902; H 2.823 -2.078 2.521; H 3.235 -3.522 1.591; H 2.140 -3.644 2.966; H 4.289 -2.637 -0.190; H 4.302 -2.958 -1.921; H 3.218 -3.867 -0.876; H 2.294 -2.012 -3.823; H 0.855 -1.135 -3.277; H 1.022 -2.866 -2.944; H 2.807 0.896 -1.823; H 4.225 -0.086 -2.228; H 3.865 0.282 -0.541; O 0.378 0.780 -1.587; H -0.142 1.577 -1.710"}}, {"species": "SiMe3(NHSiMe3)", "name": "hexamethyldisilazane", "formula": "C6H19NSi2", "smiles": "C[Si](C)(C)N[Si](C)(C)C", "spin": "singlet"}], "run_times": ["search over shapes, conformers and spins, with the learned potential OrbMol-v2, 4 runs (3 to 55 atoms): 13 to 585 s each on 4 vCPUs (AMD EPYC).", "PBE0-D3(BJ) relaxations and vibrations, in the DFT code (55 atoms): 848 s on 32 vCPUs (AMD EPYC).", "single points in four functionals, with PBE0's charges and bond orders, in the DFT code, 2 runs (55 to 58 atoms): 314 to 370 s each on 32 vCPUs (AMD EPYC).", "PBE0-D3(BJ) relaxations and vibrations, in the DFT code (3 atoms): 7 s on 4 vCPUs (AMD EPYC).", "single points in four functionals, with PBE0's charges and bond orders, in the DFT code (3 atoms): 13 s on 4 vCPUs (AMD EPYC).", "PBE0-D3(BJ) relaxations and vibrations, in the DFT code, 2 runs (28 to 30 atoms): 81 to 373 s each on 16 vCPUs (AMD EPYC, Intel Xeon).", "single points in four functionals, with PBE0's charges and bond orders, in the DFT code, 2 runs (28 to 30 atoms): 120 to 235 s each on 16 vCPUs (AMD EPYC).", "search for the saddle point, with the learned potential OrbMol-v2 (58 atoms): 2,925 s on 4 vCPUs (AMD EPYC).", "PBE0-D3(BJ) saddle search and vibrations, in the DFT code (58 atoms): 790 s on 32 vCPUs (AMD EPYC)."]}